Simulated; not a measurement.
{"formula": "Ca4Cu3Si", "space_group": "Pmm2", "property": "Bader charges", "method": {"name": "r²SCAN, with Bader's analysis of the density", "program": "our DFT code", "known_error": "In our tests on over 100 crystals, our DFT code's and VASP's mean charges of an element differed by 0.01 e in the median, and by about 0.3 e at most, in perchlorates, where our DFT code's match a calculation with all the electrons."}, "notes": ["Sites are numbered by element in the order of the structure's list, and are given only where an element's atoms differ by 0.05 e or more.", "A Bader charge is not an oxidation state: in a salt it's usually smaller, and in an alloy it also counts how the atoms share the space.", "Our own script averages the atoms' charges, and gives any maximum of the density on a bond between two like atoms of a non-metal or metalloid to those atoms.", "Electrons between the atoms, as in an electride, count as an atom's unless the density has a maximum there."], "structure": {"cell": {"a": 4.234, "b": 4.41, "c": 10.268}, "sites": [["Ca", "1a", 0, 0, 0], ["Ca", "1b", 0, 0.5, 0.4964], ["Ca", "1c", 0.5, 0, 0.2838], ["Ca", "1d", 0.5, 0.5, 0.786], ["Cu", "1a", 0, 0, 0.6948], ["Cu", "1b", 0, 0.5, 0.1873], ["Cu", "1c", 0.5, 0, 0.5858], ["Si", "1d", 0.5, 0.5, 0.0902]], "relaxed_in": "r²SCAN", "starting_structure": "a calculated one from the Alexandria database"}, "values": {"mean_charges_e": {"Ca": 1.31, "Cu": -1.26, "Si": -1.47}, "charges_of_unlike_sites_e": {"Cu1": -1.28, "Cu2": -1.19, "Cu3": -1.32}, "mean_basin_volumes_Å3": {"Ca": 16.3, "Cu": 30.8, "Si": 34.1}}, "ground_state": {"method": "r²SCAN", "program": "our DFT code", "energy_above_hull_meV_per_atom": 46, "magnetic_order": "none"}, "run_times": {"this_property": ["Our DFT code, r²SCAN single point with Bader charges (8 atoms, 486 k-points): 53 s on 4 vCPUs (AMD EPYC)."]}}